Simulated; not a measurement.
{"formula": "TlZnP3O9", "space_group": "Pbcm", "property": "relaxed structure and formation energy", "method": {"name": "r²SCAN", "program": "our DFT code", "known_error": "On oxides and halides in our tests, it missed measured formation enthalpies by 0.07 eV per atom and volumes by 1% on average. Its competing phases and elements may have used any of our builds. Put on one zero, their energies agreed within 0.13 meV per atom in nine of ten, but about one magnetic run in fifty ended in another state."}, "notes": ["The values with spin–orbit coupling rest on a further run, with no atom moved. All the others leave it out. In our tests on six compounds, our DFT code and VASP differed by 0.01 eV per atom on average in the coupling's effect on the formation energy.", "The hull is built from a list of measured and predicted phases of these elements, in the same method. Most of those were relaxed by a learned potential and then loosely by DFT, which in a few left the potential's cell as it was.", "Without spin–orbit coupling, which lowers free atoms of Tl, Pb, Bi and Po, the cohesive energy is too high.", "A label such as P1 counts that element's sites, in the structure's order.", "The formation energy is relative to hcp Tl, hcp Zn, black P (measured enthalpies usually start from red P or else from white P, which lies higher) and O₂ molecules.", "Our list of phases has no other structure of this formula, so none was compared.", "The gap in r²SCAN is typically 20 to 30% too narrow, by our tests.", "With spin–orbit coupling a gap in r²SCAN is usually too narrow, so it needn't be nearer the real one than the gap without."], "caution": "Some of these results are doubtful; see the notes after them.", "values": {"formation_energy_eV_per_atom": -2.142, "energy_above_hull_meV_per_atom": 0, "cohesive_energy_eV_per_atom": 4.95, "band_gap_eV": 4.85, "gap_is_direct": false, "least_direct_gap_eV": 4.89, "density_g_per_cm3": 4.22, "volume_Å3_per_atom": 14.24, "magnetic_order": "none", "formation_energy_with_spin_orbit_eV_per_atom": -2.128, "band_gap_with_spin_orbit_eV": 4.63, "least_direct_gap_with_spin_orbit_eV": 4.67, "dimensions_of_bonding": 3, "is_polar": false, "nearest_neighbours_Å": {"P–O": 1.49, "Zn–O": 2.03, "Tl–O": 2.78}, "neighbours": {"Tl": "6 O (2 at 2.78, 2 at 2.84 and 2 at 2.99 Å) [1 more O at 3.51 Å]", "Zn": "6 O (2 at 2.03 and 4 at 2.11 Å) [ZnO₆ octahedron, angles 85 to 95°]", "P1 and P2": "4 O at 1.49 to 1.60 Å", "O1 and O5": "2 P at 1.60 Å (136 to 139° apart)", "O2, O3 and O4": "1 P at 1.49 Å, 1 Zn at 2.03 to 2.11 Å (P–O–Zn 126 to 134°) and 1 Tl at 2.78 to 2.99 Å"}, "shortest_distances_of_other_pairs_Å": {"Tl–Zn": 3.59}, "lowest_mixture_of_other_formulas": [{"formula": "Tl2ZnP4O12", "space_group": "Cc", "share_of_atoms": 0.679, "formation_energy_eV_per_atom": -2.098, "structure_is_by_analogy": true}, {"formula": "ZnP2O6", "space_group": "C2/c", "share_of_atoms": 0.321, "formation_energy_eV_per_atom": -2.219, "structure_is_from": "the Materials Project"}], "energy_above_that_mixture_meV_per_atom": -5}, "measured": ["Measured at an unlisted temperature: a = 5.119 Å, b = 11.882 Å and c = 12.983 Å (Journal of Solid State Chemistry 154, 584, 2000; COD 1525959). The relaxed volume is 1.0% larger. In the measured cell, the relaxed fractional coordinates put the farthest atom 0.32 Å from its measured place.", "Measured: volume 14.10 Å³/atom (diffraction)."], "structure": {"cell": {"a": 5.116, "b": 11.915, "c": 13.086}, "sites": [["Tl", "4d", 0.0399, 0.1234, 0.25], ["Zn", "4a", 0, 0, 0], ["P", "4c", 0.7476, 0.25, 0], ["P", "8e", 0.489, 0.0841, 0.6352], ["O", "4d", 0.4343, 0.8825, 0.25], ["O", "8e", 0.1037, 0.6562, 0.0475], ["O", "8e", 0.203, 0.0618, 0.629], ["O", "8e", 0.3258, 0.4958, 0.5986], ["O", "8e", 0.4526, 0.703, 0.5832]], "relaxed_in": "r²SCAN", "before_relaxation": {"source": "a measured one from the Crystallography Open Database", "space_group": "Pbcm", "cell": {"a": 5.119, "b": 11.882, "c": 12.983}, "sites": [["Tl", "4d", 0.076, 0.145, 0.25], ["Zn", "4a", 0, 0, 0], ["P", "4c", 0.751, 0.25, 0], ["P", "8e", 0.489, 0.085, 0.635], ["O", "4d", 0.449, 0.882, 0.25], ["O", "8e", 0.099, 0.658, 0.051], ["O", "8e", 0.204, 0.063, 0.626], ["O", "8e", 0.328, 0.502, 0.597], ["O", "8e", 0.453, 0.701, 0.584]]}}, "notes_on_the_results": {"notes": ["DFT reaches this structure both by itself and after a learned potential has taken the relaxation's first steps. No distortion of lower symmetry was looked for, except any that an order of spins or orbitals brings, so the crystal may be unstable against one.", "Through its 6 O, Tl shares faces with 2 Zn, and corners with 6 P. Through its 6 O, Zn shares faces with 2 Tl, and corners with 6 P. Through its 4 O, each P shares corners with 2 Tl, 2 Zn and 2 P (P–O–P 136 to 139°).", "The relaxed crystal is itself among the listed phases, one from the Materials Project, and the Materials Project or the COD lists a sample in its space group.", "No moments survive from a start with parallel spins.", "The band gap is indirect, from a point near k = (0.35, 0, 0) to the zone-boundary point k = (0.5, 0, 0). At their nearest, the two edges' k-points lie 0.18 Å⁻¹ apart. The least direct gap lies at the zone-boundary point k = (0.5, 0, 0). Here k is in the reciprocal axes of the conventional cell.", "Its band edges weren't searched for again with spin–orbit coupling, so its gap with that may be too wide."]}, "run_times": {"relaxation_and_ground_state": ["The learned potential PET-MAD, first guess at the structure, which DFT may not use (56 atoms): 16 s on 4 vCPUs (Intel Xeon).", "Our DFT code, r²SCAN single point, 2 runs (56 atoms, 12 k-points, spin-polarised): 18 to 19 s each on 16 vCPUs (AMD EPYC).", "Our DFT code, r²SCAN single point (56 atoms, 8 k-points): 25 s on 4 vCPUs (AMD EPYC).", "Our DFT code, r²SCAN relaxation, 4 runs (56 atoms): from 11 s (8 k-points, 6 steps) to 29 s (12 k-points, 9 steps) on 16 vCPUs (AMD EPYC), summing to 83 s.", "Our DFT code, r²SCAN single point with band energies, 3 runs (56 atoms, 12 k-points): from 13 s (bands at 6 k-points) to 40 s (bands at 52 k-points) on 16 vCPUs (AMD EPYC), summing to 68 s.", "Our DFT code, r²SCAN+SOC single point with band energies (56 atoms, 8 k-points, bands at 12 k-points): 44 s on 16 vCPUs (AMD EPYC).", "Together these used 65 vCPU-minutes."]}}